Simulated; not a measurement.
{"formula": "LiBaB9O15", "space_group": "R-3c", "property": "formation and cohesive energy", "units": {"formation energy": "eV per atom", "cohesive energy": "eV per atom"}, "notes": ["These energies are for 0 K, without zero-point motion, and without spin–orbit coupling unless their method names it.", "The starting structure is a measured one from the Crystallography Open Database, with 52 atoms in the primitive cell.", "A method without structure_from relaxed the crystal itself. Its time sums all of its runs on this crystal, with any search of magnetic orders. A method with structure_from starts from that ground state, whose runs its time leaves out, and so does one with relaxed_again_from, which then relaxes the crystal by its own method. Runs on elements and free atoms, which many crystals share, are mostly left out too. Machines differ, so like runs' times can differ severalfold. K-points are counted before symmetry."], "calculated": {"the local density approximation": [{"method": "LDA", "program": "our DFT code", "notes": ["Its PAW files were made for PBE, and in tests two programs' LDA formation energies typically differed by 0.01 eV per atom, and by 0.02 in oxides."], "values": {"formation energy": -2.818}, "vCPU_hours": 0.18, "longest_run": "Our DFT code, LDA single point (52 atoms, 3×3×3 k-mesh, spin-polarised): 16 s on 4 vCPUs (AMD EPYC)"}], "GGAs": [{"method": "BLYP", "program": "our DFT code", "values": {"formation energy": -2.658}, "vCPU_hours": 0.28, "longest_run": "Our DFT code, BLYP relaxation (52 atoms, 3×3×3 k-mesh, 6 steps): 25 s on 16 vCPUs (Intel Xeon)"}, {"method": "PBE", "program": "VASP 6.6.1", "values": {"formation energy": -2.533}}, {"method": "PBE", "program": "our DFT code", "values": {"formation energy": -2.534}, "vCPU_hours": 0.23, "longest_run": "Our DFT code, PBE single point with band energies (52 atoms, 3×3×3 k-mesh, bands at 27 k-points): 18 s on 16 vCPUs (Intel Xeon)"}, {"method": "PBEsol", "program": "our DFT code", "values": {"formation energy": -2.589}, "vCPU_hours": 0.2, "longest_run": "Our DFT code, PBEsol single point with band energies (52 atoms, 3×3×3 k-mesh, bands at 27 k-points): 13 s on 16 vCPUs (Intel Xeon)"}, {"method": "PBEsol", "program": "VASP 6.6.1", "values": {"formation energy": -2.59}}, {"method": "revPBE", "program": "our DFT code", "values": {"formation energy": -2.42}, "vCPU_hours": 0.21, "longest_run": "Our DFT code, revPBE single point (52 atoms, 80 k-points): 14 s on 16 vCPUs (Intel Xeon)"}, {"method": "RPBE", "program": "our DFT code", "values": {"formation energy": -2.415}, "vCPU_hours": 0.27, "longest_run": "Our DFT code, RPBE single point with band energies (52 atoms, 3×3×3 k-mesh, bands at 27 k-points): 21 s on 16 vCPUs (Intel Xeon)"}], "GGAs with dispersion forces": [{"method": "BEEF-vdW", "program": "VASP 6.6.1", "values": {"formation energy": -2.527}}, {"method": "optB86b-vdW", "program": "VASP 6.6.1", "values": {"formation energy": -2.636}}, {"method": "optB88-vdW", "program": "VASP 6.6.1", "values": {"formation energy": -2.713}}, {"method": "PBE+D3", "program": "our DFT code", "values": {"formation energy": -2.548}, "vCPU_hours": 0.23, "longest_run": "Our DFT code, PBE+D3 relaxation (52 atoms, 3×3×3 k-mesh, 6 steps): 14 s on 16 vCPUs (Intel Xeon)"}, {"method": "rev-vdW-DF2", "program": "VASP 6.6.1", "values": {"formation energy": -2.635}}, {"method": "revPBE+D3", "program": "our DFT code", "values": {"formation energy": -2.443}, "vCPU_hours": 0.24, "longest_run": "Our DFT code, revPBE+D3 single point with band energies (52 atoms, 3×3×3 k-mesh, bands at 27 k-points): 17 s on 16 vCPUs (Intel Xeon)"}, {"method": "rVV10", "program": "VASP 6.6.1", "values": {"formation energy": -2.633}}, {"method": "vdW-DF-cx", "program": "VASP 6.6.1", "values": {"formation energy": -2.587}}, {"method": "vdW-DF2", "program": "VASP 6.6.1", "values": {"formation energy": -2.741}}, {"method": "vdW-DF3-opt2", "program": "VASP 6.6.1", "values": {"formation energy": -2.661}}], "meta-GGAs": [{"method": "LAK", "program": "VASP 6.6.1", "values": {"formation energy": -2.675}}, {"method": "MS2", "program": "VASP 6.6.1", "values": {"formation energy": -2.583}}, {"method": "r²SCAN", "program": "our DFT code", "values": {"formation energy": -2.704, "cohesive energy": 6.63}, "vCPU_hours": 0.27, "longest_run": "Our DFT code, r²SCAN single point (52 atoms, 3×3×3 k-mesh, spin-polarised): 20 s on 16 vCPUs (Intel Xeon)"}, {"method": "r²SCAN", "program": "VASP 6.6.1", "values": {"formation energy": -2.698, "cohesive energy": 6.59}}, {"method": "r²SCAN", "program": "ABINIT 10.8.3", "notes": ["With this program's PAW files, the formation energies of some oxides, nitrides and fluorides lay 0.04 to 0.07 eV per atom from another program's in tests."], "values": {"formation energy": -2.692}}, {"method": "r²SCAN+D3", "program": "our DFT code", "values": {"formation energy": -2.714}, "vCPU_hours": 0.36, "longest_run": "Our DFT code, r²SCAN+D3 single point (52 atoms, 3×3×3 k-mesh, spin-polarised): 41 s on 16 vCPUs (Intel Xeon)"}, {"method": "r²SCAN+D4", "program": "our DFT code", "values": {"formation energy": -2.719}, "vCPU_hours": 0.35, "longest_run": "Our DFT code, r²SCAN+D4 single point (52 atoms, 80 k-points): 27 s on 16 vCPUs (Intel Xeon)"}, {"method": "r²SCAN+rVV10", "program": "our DFT code", "values": {"formation energy": -2.727, "cohesive energy": 6.7}, "vCPU_hours": 0.28, "longest_run": "Our DFT code, r²SCAN+rVV10 single point (52 atoms, 3×3×3 k-mesh, spin-polarised): 16 s on 16 vCPUs (Intel Xeon)"}, {"method": "SCAN", "program": "VASP 6.6.1", "values": {"formation energy": -2.732}}], "hybrid functionals": [{"method": "B3LYP", "program": "our DFT code", "values": {"formation energy": -2.778}, "vCPU_hours": 1.2, "longest_run": "Our DFT code, B3LYP single point with band energies (52 atoms, 3×3×3 k-mesh, bands at 1 k-point): 79 s on 16 vCPUs (Intel Xeon)"}, {"method": "HSE06", "program": "our DFT code", "values": {"formation energy": -2.644}, "vCPU_hours": 1.0, "longest_run": "Our DFT code, HSE06 single point with band energies (52 atoms, 3×3×3 k-mesh, bands at 1 k-point): 94 s on 16 vCPUs (Intel Xeon)"}, {"method": "HSE06", "program": "VASP 6.6.1", "values": {"formation energy": -2.646}}, {"method": "HSE06+D3", "program": "our DFT code", "values": {"formation energy": -2.657}, "vCPU_hours": 1.2, "longest_run": "Our DFT code, HSE06 single point with band energies (52 atoms, 3×3×3 k-mesh, bands at 1 k-point): 2.5 min on 16 vCPUs (Intel Xeon)"}, {"method": "HSEsol", "program": "our DFT code", "values": {"formation energy": -2.701}, "vCPU_hours": 2.6, "longest_run": "Our DFT code, HSEsol relaxation (52 atoms, 9 k-points, 5 steps): 4.5 min on 16 vCPUs (AMD EPYC)"}, {"method": "PBE0", "program": "our DFT code", "values": {"formation energy": -2.646}, "vCPU_hours": 1.1, "longest_run": "Our DFT code, PBE0 relaxation (52 atoms, 9 k-points, 6 steps): 2.1 min on 16 vCPUs (Intel Xeon)"}, {"method": "r²SCAN0", "program": "our DFT code", "values": {"formation energy": -2.763}, "vCPU_hours": 0.9, "longest_run": "Our DFT code, r²SCAN0 single point with band energies (52 atoms, 3×3×3 k-mesh, bands at 1 k-point): 77 s on 16 vCPUs (AMD EPYC)"}, {"method": "r²SCANh", "program": "our DFT code", "values": {"formation energy": -2.729}, "vCPU_hours": 0.81, "longest_run": "Our DFT code, r²SCANh single point with band energies (52 atoms, 3×3×3 k-mesh, bands at 1 k-point): 51 s on 16 vCPUs (AMD EPYC)"}]}, "without_a_value": [{"methods": ["AM05 in VASP"], "why": "It ran, and gave no value of this that we count. Its report says: Elemental O couldn't be calculated in AM05, so there is no formation energy."}, {"methods": ["revTPSS in VASP"], "why": "Our set-up doesn't run it."}, {"methods": ["r²SCAN-L in VASP"], "why": "Our set-up doesn't run it."}, {"methods": ["OFR2 in VASP"], "why": "Our set-up doesn't run it."}]}